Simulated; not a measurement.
{"formula": "BaCaIrGa", "space_group": "R3m", "property": "Mössbauer parameters", "of": {"nucleus": "193Ir"}, "method": {"name": "r²SCAN+rVV10", "program": "dft", "known_error": "These runs use's own PAW data, which differ from the ground state's."}, "notes": ["Spin–orbit coupling is left out, which can move the gradients at and beside Ir. In our tests it moved some heavy elements' by next to nothing, and Bi's in Bi₂Se₃ by over half."], "values": {"sites": {"Ir": {"isomer_shift_mm_per_s": 1.28, "quadrupole_splitting_mm_per_s": 2.9, "Vzz_1e21_V_per_m2": 18.8, "asymmetry": 0, "Vzz_axis": "along c"}}}, "structure": {"cell": {"a": 4.308, "c": 23.859}, "sites": [["Ba", "3a", 0, 0, 0], ["Ca", "3a", 0, 0, 0.169], ["Ir", "3a", 0, 0, 0.7595], ["Ga", "3a", 0, 0, 0.4278]], "relaxed_in": "r²SCAN+rVV10", "starting_structure": "a calculated one from the Alexandria database"}, "ground_state": {"method": "r²SCAN+rVV10", "program": "dft", "energy_above_hull_meV_per_atom": 61, "magnetic_order": "none"}, "notes_on_the_results": {"notes": ["The parameters are for atoms at rest. Velocities are for the γ ray of 73 keV. The splitting has the sign of eQVzz, for the ground level's tabulated quadrupole moment Q of +751 mb (Stone, IAEA, INDC(NDS)-0833, 2021).", "By Löwdin's projections in the DFT code, Ir's d orbitals hold 8.23 electrons, and dxy + dx²−y² − (dxz + dyz)/2 − dz² is −0.12, with z along the axis of Vzz. These counts move charge from anions to cations, so they compare only between sites with like neighbours, and to about 0.03 electron. A positive imbalance makes Vzz more positive, but uneven p orbitals, which aren't counted, often outweigh it.", "The isomer shift is against Ir metal, from the density at the nucleus by a straight line that is fitted to the measured shifts of 7 sites. So few sites make the known error itself unsure, and five of them are complex ions, which we calculated in salts of our own choice."]}, "run_times": {"this_property": ["r²SCAN+rVV10 single point with electric field gradients (4 atoms, 8,788 k-points): 3.0 min on 4 vCPUs (Intel Xeon).", "r²SCAN+rVV10 single point with electric field gradients on a coarser k-mesh as a check (4 atoms, 3,200 k-points): 83 s on 4 vCPUs (Intel Xeon).", "r²SCAN+rVV10 single point (4 atoms, 2,048 k-points): 38 s on 4 vCPUs (AMD EPYC).", "Together these used 20 vCPU-minutes."]}}